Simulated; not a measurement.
{"material": "amorphous SiO₂/largely crystalline HfO₂ with an oxide layer of 75% Li and 25% Dy", "family": "dipole layers between amorphous silica and largely crystalline hafnia", "design": {"dopant": "Li", "codopant": "Dy", "share": 25}, "added_cations_1e14_per_cm2": {"Dy": 1.81, "Li": 5.44}, "method": "Learned potentials made this structure. NEP89 quenched the two films, and PET-MAD relaxed them, and then, with every mass set to 25 u, melted the middle of the stack at 5000 K, held it at 3200 K for 4.5 ps, cooled it to 1400 K in 9 ps and then to 100 K, and relaxed it. r²SCAN in our DFT code at 500 eV (PAW, Γ point, dipole correction) then relaxed it for up to 12 steps, towards 0.12 eV/Å. Atoms tagged 0 stayed where the potentials put them, and those tagged 2 moved as one body. The undoped stacks' and crystalline oxides' values were calculated beforehand in our DFT code, with the same PAW files. A threshold shift is the vacuum step of a blank, which is the same stack with a layer of HfO₂, less this stack's. The learned potential is poor for open 4f shells, so it melted Y in place of Dy, and only the DFT relaxation tells the two apart. There Dy is trivalent, with its 4f electrons held in the core, so their levels are left out of the gap.", "check_against_measurements": "This method missed its check: for six elements, differences between mean shifts were 0.32 V off, where 0.25 was allowed and predicting no change gives 0.44. That supports a large change's direction, and not its size. The other quantities are unchecked. Measured with Dy alone, in other stacks: about −0.25 V from a 1 nm cap, of which an unknown share reached the interface (Van Elshocht et al., Journal of Vacuum Science and Technology B 27, 209, 2009). No measured shift was compared for Li.", "limits": "There is no silicon channel, gate metal or fixed charge, and the layer was put at the interface by hand. The potentials have no explicit long-range electrostatics. PET-MAD's energies favour large dipoles more than r²SCAN's do, so it probably exaggerates differences between layers. The slab's free faces can set its gap. The melt's height is fixed by an assumed volume for each oxide, which the added thickness mostly repeats.", "note": "This is one small glass. Its step scatters from glass to glass by 0.6 to 1.2 V, depending on the layer, so only the mean of many is a prediction. A state's shares are as our DFT code divides it among the atoms, and another division would give other shares.", "caution": "Some of these results are doubtful; see the notes after them.", "zero_of_the_shifts": "The blank only adds HfO₂ to HfO₂, which should shift nothing, yet its vacuum step lies 0.26 ± 0.05 V from that of the stack with no layer, for an unknown cause. So the zero of these shifts is unsure by about that much, and those from the blank were mostly more negative than the measured ones.", "threshold_shift_of_all_cells_V": {"mean": -0.707, "standard_error": 0.075, "cells": 128, "mean_from_the_stack_with_no_layer": -0.443}, "r2SCAN": {"vacuum_step_hafnia_less_silica_eV": 0.037, "slab_gap_eV": 4.249, "highest_filled_state_shares": {"O": 0.94, "Si": 0.0, "Hf": 0.04, "Li": 0.0, "Dy": 0.01}, "lowest_empty_state_shares": {"O": 0.69, "Si": 0.24, "Hf": 0.01, "Li": 0.04, "Dy": 0.01}, "threshold_shift_V": -1.943, "largest_force_left_eV_per_angstrom": 0.051, "dopants": {"Dy": {"effective_coordination_number": 5.32, "oxygen_bond_angstrom": 2.245, "share_of_its_oxygens_on_Si": 0.67, "share_of_its_oxygens_on_Hf": 0.58}, "Li": {"effective_coordination_number": 3.19, "oxygen_bond_angstrom": 1.993, "share_of_its_oxygens_on_Si": 0.76, "share_of_its_oxygens_on_Hf": 0.41}}, "Si_O_Si_bridges": 40, "oxygens_on_one_Si": 16, "O_O_bonds": 0}, "structure_from_the_learned_potentials": {"cell_angstrom": [10.5, 10.5, 28.0], "elements": "O O O O O Si O Si O O O O Si O Si O Si O Si O O O O Si O Si Si Si O Si O O O Si O Si Si O Si Si O O Si O O Si O Si O O O O O O O Si Si O O O O Si O O O O O O Si O O Si O Hf O O O O Hf Hf O O Hf O O Hf O O Hf O Hf O O O O O Hf O Hf O O O O O O O Hf O O O Hf Hf Hf O O Hf O Hf Hf O O O Hf Hf Hf O O O O O O Hf Hf Hf O O Hf O O O O O O Hf O Li O Dy Dy Li O O Li O O Li Li Li", "tags": "00010111010101100110000000010110111000000010110111001100010111111011110112222121121122112121222212112222122121122112121222111122211211121111121211111111111111", "positions_angstrom": [[1.98, 3.914, 8.014], [7.871, 2.614, 8.132], [5.545, 5.747, 6.636], [4.427, 7.89, 10.068], [4.013, 0.08, 6.056], [2.423, 2.741, 14.8], [3.376, 5.429, 10.037], [0.851, 4.919, 13.403], [9.98, 6.447, 5.254], [10.315, 1.283, 12.78], [4.756, 4.007, 8.404], [6.17, 2.602, 12.82], [0.583, 4.335, 8.744], [6.691, 9.081, 10.45], [3.352, 8.404, 11.149], [0.914, 9.46, 8.994], [7.845, 2.907, 6.517], [10.028, 4.929, 12.493], [1.958, 0.096, 9.598], [8.814, 4.104, 5.996], [8.344, 1.584, 5.682], [6.611, 7.559, 8.313], [1.002, 4.284, 5.6], [5.262, 9.753, 6.672], [1.362, 9.98, 6.48], [8.335, 0.04, 6.204], [10.143, 5.045, 6.095], [10.021, 0.692, 11.296], [5.351, 8.254, 6.049], [3.992, 8.78, 14.276], [1.01, 1.045, 10.534], [2.798, 0.661, 8.308], [4.868, 7.555, 14.916], [7.047, 2.619, 14.209], [4.808, 4.778, 13.429], [9.176, 7.733, 5.893], [5.084, 4.227, 6.834], [10.095, 8.07, 7.19], [2.203, 3.553, 6.426], [0.196, 9.522, 7.545], [6.27, 3.27, 6.266], [4.989, 9.603, 8.259], [4.701, 3.336, 12.723], [9.394, 0.018, 7.459], [8.84, 1.516, 10.495], [4.726, 4.523, 9.958], [2.123, 1.965, 6.121], [2.104, 5.775, 10.892], [9.743, 9.615, 11.316], [5.982, 5.394, 10.346], [6.756, 10.362, 6.543], [8.835, 9.25, 5.275], [2.01, 7.423, 10.998], [4.827, 10.158, 14.534], [10.26, 2.956, 8.916], [2.582, 0.539, 6.708], [6.294, 7.138, 6.766], [2.896, 9.908, 10.714], [7.734, 7.048, 6.085], [3.915, 8.442, 12.639], [8.486, 4.174, 10.388], [8.827, 5.397, 11.481], [7.698, 5.921, 12.516], [2.094, 5.172, 12.389], [3.418, 2.51, 13.473], [10.331, 5.324, 7.697], [4.404, 3.356, 11.104], [0.828, 5.17, 10.093], [8.765, 2.803, 9.513], [2.47, 8.898, 14.823], [3.7, 4.014, 6.018], [5.706, 8.585, 9.328], [8.284, 7.783, 16.987], [1.79, 7.234, 21.218], [5.287, 0.551, 22.746], [0.039, 0.864, 20.919], [5.286, 3.358, 22.684], [7.721, 8.453, 13.981], [8.79, 1.984, 21.213], [3.711, 2.858, 18.156], [0.825, 5.957, 14.61], [1.787, 0.551, 22.741], [3.547, 7.898, 18.485], [5.25, 4.176, 17.806], [5.291, 8.611, 22.692], [5.291, 7.235, 21.222], [5.914, 2.948, 15.327], [3.284, 6.473, 17.009], [3.54, 9.9, 22.317], [1.754, 2.711, 18.798], [0.041, 9.902, 22.315], [8.924, 7.113, 19.222], [3.539, 0.866, 20.926], [8.79, 5.799, 22.743], [5.285, 5.798, 22.745], [7.044, 8.643, 20.74], [10.44, 3.556, 18.471], [0.039, 6.118, 20.923], [6.908, 3.085, 18.558], [3.12, 9.441, 17.461], [1.788, 5.798, 22.739], [3.539, 6.118, 20.923], [1.786, 3.358, 22.678], [7.039, 6.119, 20.93], [2.959, 3.726, 15.96], [3.533, 3.388, 20.728], [0.037, 4.647, 22.308], [8.444, 3.462, 14.247], [0.039, 8.638, 20.737], [8.676, 9.823, 18.76], [10.218, 8.551, 18.6], [3.536, 4.648, 22.309], [5.288, 1.984, 21.216], [0.576, 8.215, 16.713], [7.669, 1.161, 14.606], [7.041, 9.901, 22.321], [5.236, 2.013, 19.169], [1.788, 1.983, 21.21], [6.819, 8.134, 15.627], [1.793, 8.609, 22.687], [8.788, 3.36, 22.682], [0.034, 3.389, 20.725], [9.812, 1.858, 14.692], [5.683, 0.81, 15.976], [9.133, 0.768, 17.535], [9.911, 0.149, 15.712], [7.038, 3.392, 20.73], [7.04, 0.869, 20.932], [8.791, 8.61, 22.695], [1.678, 7.495, 19.078], [0.54, 10.438, 18.043], [7.038, 4.649, 22.314], [7.341, 6.449, 18.155], [1.578, 10.037, 16.303], [8.165, 4.625, 18.263], [8.794, 0.552, 22.743], [1.367, 6.439, 16.466], [0.449, 5.248, 17.644], [7.213, 1.568, 17.294], [5.497, 7.297, 18.948], [10.02, 2.58, 16.722], [3.548, 8.642, 20.736], [6.646, 6.124, 16.214], [8.791, 7.237, 21.223], [8.899, 2.207, 19.092], [7.403, 6.125, 9.444], [4.03, 1.438, 16.862], [4.806, 5.163, 15.668], [8.041, 8.324, 11.924], [1.89, 1.344, 12.481], [1.693, 1.332, 15.141], [1.027, 3.425, 14.088], [8.317, 5.338, 14.222], [6.25, 9.626, 16.848], [9.104, 6.756, 10.618], [6.871, 9.532, 18.976], [0.089, 8.079, 10.348], [5.906, 5.729, 12.209]]}, "structure_after_r2SCAN": {"cell_angstrom": [10.5, 10.5, 28.0], "elements": "O O O O O Si O Si O O O O Si O Si O Si O Si O O O O Si O Si Si Si O Si O O O Si O Si Si O Si Si O O Si O O Si O Si O O O O O O O Si Si O O O O Si O O O O O O Si O O Si O Hf O O O O Hf Hf O O Hf O O Hf O O Hf O Hf O O O O O Hf O Hf O O O O O O O Hf O O O Hf Hf Hf O O Hf O Hf Hf O O O Hf Hf Hf O O O O O O Hf Hf Hf O O Hf O O O O O O Hf O Li O Dy Dy Li O O Li O O Li Li Li", "tags": "00010111010101100110000000010110111000000010110111001100010111111011110112222121121122112121222212112222122121122112121222111122211211121111121211111111111111", "positions_angstrom": [[1.98, 3.914, 8.014], [7.871, 2.614, 8.132], [5.545, 5.747, 6.636], [4.329, 7.815, 9.859], [4.013, 0.08, 6.056], [2.412, 2.533, 14.648], [3.356, 5.4, 10.026], [0.83, 4.763, 13.333], [9.98, 6.447, 5.254], [10.333, 1.155, 12.649], [4.756, 4.007, 8.404], [6.155, 2.467, 12.61], [0.583, 4.335, 8.744], [6.585, 9.014, 10.488], [3.336, 8.308, 11.019], [0.914, 9.46, 8.994], [7.845, 2.907, 6.517], [10.025, 4.794, 12.409], [1.978, 0.068, 9.588], [8.814, 4.104, 5.996], [8.344, 1.584, 5.682], [6.611, 7.559, 8.313], [1.002, 4.284, 5.6], [5.262, 9.753, 6.672], [1.362, 9.98, 6.48], [8.335, 0.04, 6.204], [10.143, 5.045, 6.095], [10.017, 0.615, 11.172], [5.351, 8.254, 6.049], [4.04, 8.553, 14.056], [1.014, 1.024, 10.469], [2.798, 0.661, 8.308], [4.884, 7.323, 14.729], [7.032, 2.455, 13.995], [4.786, 4.623, 13.299], [9.176, 7.733, 5.893], [5.084, 4.227, 6.834], [10.095, 8.07, 7.19], [2.203, 3.553, 6.426], [0.196, 9.522, 7.545], [6.27, 3.27, 6.266], [4.989, 9.603, 8.259], [4.682, 3.19, 12.582], [9.394, 0.018, 7.459], [8.832, 1.451, 10.414], [4.708, 4.503, 9.952], [2.123, 1.965, 6.121], [2.083, 5.736, 10.879], [9.721, 9.542, 11.162], [5.95, 5.384, 10.366], [6.756, 10.362, 6.543], [8.835, 9.25, 5.275], [1.96, 7.382, 10.934], [4.908, 9.912, 14.263], [10.26, 2.956, 8.916], [2.582, 0.539, 6.708], [6.294, 7.138, 6.766], [2.902, 9.852, 10.7], [7.734, 7.048, 6.085], [4.03, 8.176, 12.439], [8.424, 4.118, 10.396], [8.775, 5.325, 11.513], [7.679, 5.861, 12.57], [2.083, 5.104, 12.353], [3.423, 2.342, 13.326], [10.331, 5.324, 7.697], [4.359, 3.26, 10.978], [0.802, 5.171, 10.078], [8.76, 2.786, 9.507], [2.502, 8.728, 14.514], [3.7, 4.014, 6.018], [5.667, 8.548, 9.305], [8.266, 7.541, 16.786], [1.8, 6.806, 20.884], [5.298, 0.123, 22.412], [0.05, 0.436, 20.585], [5.297, 2.93, 22.35], [7.723, 8.467, 13.913], [8.801, 1.556, 20.879], [3.721, 2.558, 17.908], [0.82, 5.753, 14.566], [1.798, 0.123, 22.407], [3.583, 7.668, 18.206], [5.269, 3.906, 17.6], [5.301, 8.183, 22.358], [5.301, 6.807, 20.888], [5.894, 2.736, 15.122], [3.368, 6.214, 16.767], [3.551, 9.472, 21.983], [1.769, 2.326, 18.518], [0.052, 9.474, 21.981], [8.959, 6.698, 18.9], [3.549, 0.437, 20.592], [8.8, 5.371, 22.409], [5.295, 5.369, 22.411], [7.054, 8.215, 20.406], [10.466, 3.206, 18.231], [0.05, 5.689, 20.589], [6.918, 2.75, 18.254], [3.074, 9.179, 17.175], [1.798, 5.37, 22.405], [3.549, 5.69, 20.589], [1.796, 2.93, 22.344], [7.049, 5.691, 20.596], [2.939, 3.503, 15.826], [3.543, 2.96, 20.394], [0.047, 4.219, 21.974], [8.405, 3.32, 14.097], [0.049, 8.21, 20.403], [8.656, 9.513, 18.517], [10.154, 8.226, 18.28], [3.546, 4.22, 21.975], [5.298, 1.556, 20.882], [0.546, 7.924, 16.413], [7.662, 0.984, 14.311], [7.051, 9.473, 21.987], [5.258, 1.636, 18.833], [1.798, 1.555, 20.876], [6.797, 7.924, 15.457], [1.803, 8.181, 22.353], [8.798, 2.932, 22.348], [0.045, 2.961, 20.391], [9.746, 1.68, 14.514], [5.688, 0.57, 15.718], [9.142, 0.44, 17.282], [9.886, -0.099, 15.429], [7.048, 2.964, 20.396], [7.05, 0.441, 20.598], [8.801, 8.182, 22.361], [1.701, 7.124, 18.688], [0.513, 10.114, 17.765], [7.048, 4.221, 21.98], [7.354, 6.089, 17.868], [1.525, 9.753, 16.001], [8.18, 4.273, 17.956], [8.804, 0.124, 22.409], [1.419, 6.159, 16.41], [0.479, 4.908, 17.491], [7.257, 1.278, 16.955], [5.521, 6.954, 18.616], [10.038, 2.289, 16.481], [3.558, 8.214, 20.402], [6.764, 5.815, 15.875], [8.801, 6.809, 20.889], [8.894, 1.858, 18.793], [7.392, 6.09, 9.467], [4.026, 1.193, 16.547], [4.811, 4.934, 15.51], [8.034, 8.293, 11.879], [1.845, 1.166, 12.478], [1.702, 1.101, 14.905], [1.034, 3.242, 13.937], [8.058, 5.182, 14.376], [6.179, 9.386, 16.671], [9.036, 6.674, 10.617], [6.85, 9.147, 18.654], [0.055, 7.987, 10.308], [5.856, 5.742, 12.228]]}, "notes_on_the_results": {"known_limit": "Where our DFT code holds a lanthanide's 4f shell in the core, it uses pslibrary's PAW files with an added f projector. That projector was set by agreement with VASP, so a repeat in VASP isn't wholly independent. "}, "run_times": ["melt and quench of 2 cells with the learned potential PET-MAD, 64 runs (158 atoms): 2,567 to 4,824 s each on 4 vCPUs (AMD EPYC, Intel Xeon).", "r²SCAN relaxation in our DFT code, 128 runs (158 atoms): 110 to 700 s each on 16 vCPUs (AMD EPYC, Intel Xeon).", "HSE06 single point in our DFT code, 4 runs (158 atoms): 462 to 659 s each on 16 vCPUs (AMD EPYC)."]}